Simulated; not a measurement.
{"formula": "MgZr6O12", "space_group": "R-3", "property": "Bader charges", "method": {"name": "r²SCAN, with Bader's analysis of the density", "program": "our DFT code", "known_error": "In our tests on over 100 crystals, our DFT code's and VASP's mean charges of an element differed by 0.01 e in the median, and by about 0.3 e at most, in perchlorates, where our DFT code's match a calculation with all the electrons."}, "notes": ["A Bader charge is not an oxidation state: in a salt it's usually smaller, and in an alloy it also counts how the atoms share the space.", "Our own script averages the atoms' charges, and gives any maximum of the density on a bond between two like atoms of a non-metal or metalloid to those atoms.", "Electrons between the atoms, as in an electride, count as an atom's unless the density has a maximum there.", "The remaining notes are on the crystal's structure and ground state.", "Without a U, r²SCAN can turn an insulating oxide or halide with moments into a metal.", "r²SCAN can give a metal moments that are too large, or that the real one lacks, and can choose the wrong order."], "structure": {"cell": {"a": 9.444, "c": 8.666}, "sites": [["Mg", "3a", 0, 0, 0], ["Zr", "18f", 0.0525, 0.2652, 0.6516], ["O", "18f", 0.0369, 0.2124, 0.3908], ["O", "18f", 0.0369, 0.2104, 0.8888]], "relaxed_in": "r²SCAN", "starting_structure": "a calculated one from the Alexandria database"}, "values": {"mean_charges_e": {"Mg": 1.76, "Zr": 2.52, "O": -1.41}, "mean_basin_volumes_Å3": {"Mg": 4.6, "Zr": 10.7, "O": 12.9}}, "ground_state": {"method": "r²SCAN", "program": "our DFT code", "energy_above_hull_meV_per_atom": 66, "magnetic_order": "ferromagnetic"}, "notes_on_the_results": {"notes": ["The remaining notes are on the crystal's structure and ground state.", "The ground state's Fermi level lies about 0.5 eV above a gap of about 4.0 eV, with 2 electrons between them for every 19 atoms."]}, "run_times": {"this_property": ["Our DFT code, r²SCAN single point with Bader charges (19 atoms, 448 k-points, spin-polarised): 40 s on 16 vCPUs (AMD EPYC)."]}}